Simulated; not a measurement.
{"formula": "CdTe", "space_group": "P6_422", "property": "point defect", "of": {"defect": "F on Te's site"}, "method": {"name": "HSE06 supercell at one k-point, with the atoms held where r²SCAN+rVV10 left them after a search in PBEsol, and corrected for its size", "program": "VASP 6.6.1, with our DFT code for the band gap and the permittivities, and pydefect 0.10.1 for the correction"}, "notes": ["Charges from +1 to −1 were calculated, in a supercell of 54 atoms whose images lie 13.0 Å apart. There, at one mean-value k-point, away from Γ, VASP relaxed twelve defect structures with PBEsol, and then, with r²SCAN+rVV10, the best at each charge that the defect held. A relaxation stops, often at its first step in the second functional, once it is predicted to gain under 4 meV more in the first or 8 meV in the second, and that gain is counted. One that runs out of steps may have up to 50 meV left. The size correction (after Kumagai and Oba) uses a static permittivity of 17.2 to 17.9 by axis.", "Only the nearest neighbours are listed, so longer bonds may be left out.", "A shallow level's depth isn't the hybrid's own, since the model takes its mass and permittivity from the study in r²SCAN.", "The remaining notes are on the crystal's structure and ground state.", "A real form can lie above another if it is made at high pressure or temperature. DFT can also misrank two forms, as r²SCAN puts rutile above anatase, and hcp Co above bcc.", "Without spin–orbit coupling, a narrow gap in r²SCAN+rVV10 of a compound of Sb, Te, Hg or Tl can be too wide as well as too narrow."], "values": {"host_band_gap_eV": 0.92, "stable_charges": [1, 0], "transition_levels": [{"charges": "+1/0", "above_valence_band_eV": 0.92, "below_conduction_band_eV": 0.0, "kind": "shallow donor"}]}, "measured": ["Measured on CdTe (F-43m): defect level below the conduction band 13.71 meV (for F, donor, Te site, tentative assignment, photoluminescence)."], "structure": {"cell": {"a": 4.526, "c": 10.426}, "sites": [["Cd", "3c", 0.5, 0, 0], ["Te", "3d", 0.5, 0, 0.5]], "relaxed_in": "r²SCAN+rVV10", "starting_structure": "a calculated one from the Materials Project"}, "ground_state": {"method": "r²SCAN+rVV10", "program": "our DFT code", "energy_above_hull_meV_per_atom": 72, "magnetic_order": "none"}, "notes_on_the_results": {"notes": ["VASP then ran HSE06 on three of the defect's structures and on the perfect cell, with the atoms held. Those are the states that were stable in r²SCAN or might become so, and the hybrid hasn't tested any other charge. The valence-band top is the perfect cell's highest level, moved by r²SCAN's step from its k-point to the true top, and the gap of 0.9 eV is HSE06's by our DFT code. These values leave out spin–orbit coupling, which narrows the ground state's gap by 0.09 eV.", "As the Fermi level rises through the gap, the defect's charge goes from +1 to 0. (+1/0) is shallow: no deeper state of its electron was found, and a hydrogen-like model with a calculated band mass of 0.089 free-electron masses binds it by under 0.01 eV. No negative state was found to be stable in the gap (though the crossing (+1/−1) lies only 0.18 eV inside the conduction band).", "Counting from the valence-band top, the study from r²SCAN+rVV10's energies, in the same gap, has (+1/0) shallow, under 0.01 eV from the conduction-band bottom by a hydrogen-like model.", "At a charge of +1, it has 3 Cd at 2.28 to 2.63 Å, where Te had 4 Cd at 2.85 Å (of which 1 Cd is now 4.57 Å away), and lies 0.7 Å off the site, and one Cd atom has moved 1.2 Å away from the defect's site.", "The remaining notes are on the crystal's structure and ground state.", "The crystal's relaxation began in space group P3_121 with 6 atoms in the primitive cell, and ended within 0.03 Å of the higher symmetry of space group P6_422.", "The crystal lies 72 meV per atom above another structure of this formula, a measured one (COD 9008840) in space group F-43m."], "on_the_method": {"known_error": "Twenty donors' levels were 0.13 eV from measured ones on average, but the eight deeper than 0.1 eV were 0.3 off and the worst 1.2."}}, "run_times": {"this_property": ["Our DFT code, r²SCAN single point, 2 runs (6 atoms): 9 s (75 k-points) and 12 s (243 k-points) on 4 vCPUs (AMD EPYC).", "Our DFT code, r²SCAN single point with band energies, 2 runs (6 atoms, 144 k-points): 11 s (bands at 6 k-points) and 19 s (bands at 70 k-points) on 4 vCPUs (AMD EPYC).", "Our DFT code, HSE06 single point with band energies (6 atoms, 72 k-points, bands at 1 k-point): 45 s on 16 vCPUs (AMD EPYC).", "Our DFT code, r²SCAN single point with band energies (6 atoms, 144 k-points, bands at 4 k-points): 11 s on 4 vCPUs (AMD EPYC).", "Our DFT code, r²SCAN DFPT Γ-point phonons, permittivity and Born charges with their ground state (6 atoms, 144 k-points, further k-points of its own for the field's response): 56 s on 16 vCPUs (AMD EPYC).", "pydefect, finite-size charge corrections, 12 runs: 2 to 3 s each on 4 vCPUs (AMD EPYC), summing to 29 s.", "Its runs, timed or not, include those on the perfect crystal, and the semilocal search for the defect's structures."]}}